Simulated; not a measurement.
{"formula": "ErHBr2", "space_group": "R3m", "property": "refractive index and optical absorption", "method": {"name": "r²SCAN+rVV10 by independent particles, moved to HSE06's gap, without excitons, local fields, phonons or spin–orbit coupling", "program": "our DFT code", "known_error": "We have no test with 4f electrons held in the core, and in our tests on 54 other crystals with direct gaps over 1.2 eV, it missed the refractive index measured below the gap by 3% on average."}, "notes": ["Local fields would lower the index and the absorption most for light polarised perpendicular to its layers. In our tests on four layered semiconductors, that index less the one within the layers was 0.2 to 0.6 too high, so a large birefringence may be half the real one, and a small one many times too small or of the wrong sign. The 4f electrons of Er are held in the core, so every transition from or to them is missing, and the real crystal can absorb light below these onsets.", "The onsets rest on HSE06's gap, which is too narrow in such halides, and leave out excitons, which lower a real edge and so take back part of that error. In our tests on five, that gap lay from 1.5 eV under the measured edge of absorption to 0.3 above it.", "Coordinates of k are in the reciprocal axes of the conventional cell.", "The remaining notes are on the crystal's structure and ground state.", "Er is calculated as trivalent, with its 4f electrons held in the core, so their moment and levels are left out. Its PAW file is pslibrary's, regenerated with an added f projector that was set by agreement with VASP.", "The gap in r²SCAN+rVV10 is usually too narrow, but the 4f levels that are left out, above all Pr's and Tb's, can really lie inside a wide gap, and make the real one narrower still."], "values": {"refractive_index_at_long_wavelengths": 2.09, "electronic_permittivity": 4.36, "refractive_index_at_589_nm": 2.15, "refractive_index_at_589_nm_by_polarisation": {"across c": 2.17, "along c": 2.09}, "birefringence_at_long_wavelengths": 0.066, "birefringence_at_589_nm": 0.08, "abbe_number": 26, "onset_of_direct_absorption_at_1_per_μm_eV": 4.84, "onset_above_band_gap_eV": 0.18, "onset_of_direct_absorption_at_10_per_μm_eV": 4.99, "direct_absorption_at_589_nm_per_μm": 0, "efficiency_of_an_ideal_solar_cell_0.5_μm_thick_by_direct_absorption_percent": 0.0}, "structure": {"cell": {"a": 3.759, "c": 20.968}, "sites": [["Er", "3a", 0, 0, 0], ["H", "3a", 0, 0, 0.3333], ["Br", "3a", 0, 0, 0.5763], ["Br", "3a", 0, 0, 0.757]], "relaxed_in": "r²SCAN+rVV10", "starting_structure": "a calculated one from the Alexandria database"}, "ground_state": {"method": "r²SCAN+rVV10", "program": "our DFT code", "energy_above_hull_meV_per_atom": 0, "magnetic_order_without_4f_moments": "none"}, "notes_on_the_results": {"notes": ["Every transition is moved up by 0.51 eV, which makes the least direct gap 4.70 eV, as in HSE06. The band gap in HSE06 is 4.67 eV, and without phonons nothing is absorbed between the two.", "The transition across r²SCAN+rVV10's least direct gap, at the zone-boundary point k = (0, 0, 1.5), is forbidden or nearly so: its Kane energy 2|p|²/m is under 0.01 eV. The first transition at that point whose mean Kane energy is 1 eV or more lies 0.18 eV higher.", "Some polarisation reaches 1 per μm at 4.84 eV, and at 5.02 eV all of them do, a spread of 0.18 eV. By axis, it is first reached at 4.84 eV across c and 5.02 eV along c.", "Up to 12 eV, the mean ε₂, smoothed by 0.1 eV, has peaks of 3.0 at 5.2 eV, 9.7 at 7.3 eV, 8.3 at 8.1 eV and 7.5 at 8.7 eV."]}, "run_times": {"this_property": ["Our DFT code, HSE06 single point with band energies (4 atoms, 64 k-points, bands at 3 k-points): 21 s on 16 vCPUs (Intel Xeon).", "Our DFT code, r²SCAN+rVV10 single point with independent-particle optics (4 atoms, 242 k-points, 121-point k-mesh for the optics, 35 bands, k·p interpolation between the k-points): 18 s on 4 vCPUs (Intel Xeon).", "Our DFT code, r²SCAN+rVV10 single point with independent-particle optics (4 atoms, 242 k-points, 1 k-point for the optics, 15 empty bands): 15 s on 4 vCPUs (Intel Xeon).", "Together these used 7.8 vCPU-minutes."]}}